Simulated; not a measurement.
{"formula": "InAlP2", "space_group": "I-42d", "property": "electric field gradients and quadrupole couplings", "method": {"name": "r²SCAN", "program": "dft", "known_error": "In our tests on 74 crystals, 83 quadrupole couplings of various elements lay typically 10% from the measured ones, and within 25% four times in five, though small ones can be far off."}, "notes": ["The gradients are for atoms at rest. Vzz is the tensor's principal value of largest size. A coupling is the size of eQVzz/h, for the isotope's tabulated quadrupole moment Q (Stone, IAEA, INDC(NDS)-0833, 2021).", "Spin–orbit coupling is left out, which can move the gradients at and beside In. In our tests it moved some heavy elements' by next to nothing, and Bi's in Bi₂Se₃ by over half.", "The remaining notes are on the crystal's structure and ground state.", "The gap in r²SCAN is typically 20 to 30% too narrow, by our tests."], "values": {"sites": {"In": {"Vzz_1e21_V_per_m2": 1.77, "asymmetry": 0.0, "isotope": "115In", "quadrupole_coupling_size_MHz": 33.0, "highest_NQR_line_MHz": 5.51}, "Al": {"Vzz_1e21_V_per_m2": -0.32, "asymmetry": 0.0, "Vzz_axis": "along c", "isotope": "27Al", "quadrupole_coupling_size_MHz": 1.12, "highest_NQR_line_MHz": 0.336}, "P": {"Vzz_1e21_V_per_m2": -2.13, "asymmetry": 0.68}}}, "structure": {"cell": {"a": 5.691, "c": 11.327}, "sites": [["In", "4a", 0, 0, 0], ["Al", "4b", 0, 0, 0.5], ["P", "8d", 0.2773, 0.25, 0.125]], "relaxed_in": "r²SCAN", "starting_structure": "a calculated one from the Alexandria database"}, "ground_state": {"method": "r²SCAN", "program": "dft", "energy_above_hull_meV_per_atom": 0, "magnetic_order": "none"}, "notes_on_the_results": {"notes": ["By Löwdin's projections, Al's p orbital along the axis of Vzz holds 0.59 electrons, and the two across it 0.57 each on average. These counts move charge from anions to cations, so they compare only between sites with like neighbours, and to about 0.03 electron. So small an imbalance says little about the gradient."]}, "run_times": {"this_property": ["r²SCAN single point with electric field gradients (8 atoms, 200 k-points): 9 s on 4 vCPUs (AMD EPYC).", "r²SCAN single point (8 atoms, 200 k-points): 10 s on 4 vCPUs (Intel Xeon).", "Together these used 76 vCPU-seconds."]}}